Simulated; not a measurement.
{"formula": "CsK2BO3", "space_group": "Pmmn", "property": "spin–orbit splittings at the band edges", "method": {"name": "r²SCAN with spin–orbit coupling", "program": "dft", "known_error": "In our tests on 11 semiconductors with no atom heavier than tellurium, r²SCAN's split-off energies were typically 5% under the measured ones (in Carrier and Wei, arXiv:cond-mat/0403409), while its gaps are usually too narrow, and its spin splittings have had only one test against measurement (Sakano et al., arXiv:1205.3005)."}, "notes": ["The bands, and so the gap, were made self-consistent with spin–orbit coupling, with no atom moved.", "The crystal has an inversion, which with time reversal keeps every level twofold, so no band's spins are split.", "Coordinates of k are in the reciprocal axes of the conventional cell.", "The remaining notes are on the crystal's structure and ground state.", "The gap in r²SCAN is typically 20 to 30% too narrow, by our tests."], "values": {"r²SCAN_gap_without_the_coupling_eV": 3.52, "r²SCAN_gap_with_the_coupling_eV": 3.52, "valence_top_at": "zone-boundary point k = (0, 0, 0.5)", "conduction_bottom_at": "Γ", "valence_spin_splitting_meV": 0, "valence_spin_splitting_coefficient_α_eV_Å": 0, "conduction_spin_splitting_meV": 0, "conduction_spin_splitting_coefficient_α_eV_Å": 0}, "structure": {"origin_choice": 2, "cell": {"a": 6.128, "b": 6.764, "c": 6.175}, "sites": [["Cs", "2a", 0.25, 0.25, 0.0913], ["K", "4e", 0.25, 0.5198, 0.6276], ["B", "2b", 0.25, 0.75, 0.1955], ["O", "2b", 0.25, 0.75, 0.9713], ["O", "4f", 0.5541, 0.25, 0.6883]], "relaxed_in": "r²SCAN", "starting_structure": "a calculated one, made by putting other elements into a structure from the Materials Project or the Crystallography Open Database and relaxing it with the learned potential PET-OMat"}, "ground_state": {"method": "r²SCAN", "program": "dft", "energy_above_hull_meV_per_atom": 0, "magnetic_order": "none"}, "notes_on_the_results": {"notes": ["Without the coupling, neither edge is a threefold level that lies clear of the other bands, so no split-off energy is given."]}, "run_times": {"this_property": ["r²SCAN+SOC single point with band energies (14 atoms, 36 k-points, with a search for the band edges over many further k-points): 11 s on 16 vCPUs (Intel Xeon)."]}}